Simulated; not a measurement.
{"formula": "Ge4Te3Se", "space_group": "R3m", "property": "pair of antisites", "of": {"defect": "Ge and Te on each other's sites", "charge": 0}, "method": {"name": "r²SCAN+rVV10 supercell, relaxed in a fixed cell", "program": "dft", "known_error": "It wasn't checked against measurement; in seven tests a larger cell changed it by up to 0.34 eV, and may change it by more where the two atoms aren't neighbours or leave their sites."}, "notes": ["Two nearby atoms of unlike elements, from among Ge and Te, were exchanged in a supercell of 64 atoms that repeats every 11.9 Å, and all atoms were relaxed in the fixed cell.", "Only the neutral defect was calculated, though in a crystal with a gap a charged one may cost less.", "An element's sites are numbered in the order in which the structure lists them.", "The values leave out spin–orbit coupling."], "caution": "The crystal's structure or ground state is in some doubt; see the notes after the results.", "values": {"energy_to_exchange_two_nearby_atoms_eV": 1.23}, "structure": {"cell": {"a": 8.236, "c": 10.785}, "sites": [["Ge", "3a", 0, 0, 0], ["Ge", "9b", 0.1575, 0.8425, 0.3335], ["Te", "9b", 0.1664, 0.8336, 0.802], ["Se", "3a", 0, 0, 0.4559]], "relaxed_in": "r²SCAN+rVV10", "starting_structure": "an ordered model of a disordered alloy, made by putting other elements into a structure from the Materials Project or the Crystallography Open Database and relaxing it with the learned potential PET-OMat"}, "ground_state": {"method": "r²SCAN+rVV10", "program": "dft", "energy_above_hull_meV_per_atom": 47, "magnetic_order": "none"}, "notes_on_the_results": {"notes": ["The cheapest pair is Ge2–Te (2.84 Å), whose exchange takes 1.23 eV.", "The mean distance to the atoms that were nearest to each site goes from 2.76 to 2.95 Å with Te on Ge2's site (1 Ge, 1 Te and 1 Se, which end at 2.59 to 3.21 Å) and from 2.83 to 2.65 Å with Ge on Te's site (2 Ge and 1 Te). The only distance that shortens by 0.4 Å or more, to under 3.6 Å, is Ge–Se, from 3.39 to 2.81 Å.", "The crystal's gap in r²SCAN+rVV10 is 0.33 eV, and the swap leaves 2.0 empty states in it, about 0.2 eV above the valence band.", "The final run's finer k-points raised the swap's energy by 0.08 eV, which is included. A learned potential (PET-OMat) gave DFT its first guesses, and found no other low minimum by pushing the atoms around this pair, leaving aside any in which it goes back. Also relaxed: Ge1–Te (2.79 Å), 0.01 eV higher; Ge1–Te (3.19 Å), 0.35 eV higher; Ge2–Te (3.15 Å), 0.44 eV higher.", "The remaining notes are on the crystal's structure and ground state.", "In r²SCAN+rVV10, a gap as narrow as this crystal's is often half the real one, or less."]}, "run_times": {"this_property": ["The learned potential PET-OMat, relaxations of a supercell with an antisite pair (64 atoms, 4 defect positions): 43 s on 16 vCPUs (AMD EPYC).", "r²SCAN+rVV10 relaxation in a fixed cell, 3 runs (64 atoms, 2×2×2 k-mesh): from 48 s (5 steps) to 4.5 min (7 steps) on 16 vCPUs, summing to 6.8 min.", "r²SCAN+rVV10 relaxation in a fixed cell, 2 runs (64 atoms, 2×2×2 k-mesh): 5 s (7 steps) and 5 s (6 steps) on one H100 GPU.", "r²SCAN+rVV10 single point, 7 runs (64 atoms): from 44 s (2×2×2 k-mesh, spin-polarised) to 3.6 min (32 k-points) on 16 vCPUs, summing to 12 min.", "r²SCAN+rVV10 single point, 4 runs (64 atoms): from 5 s (2×2×2 k-mesh, spin-polarised) to 7 s (32 k-points) on one H100 GPU, summing to 21 s.", "r²SCAN+rVV10 single point, 2 runs (8 atoms): 16 s (4×4×4 k-mesh) and 20 s (256 k-points) on 4 vCPUs.", "Together these used 5.3 vCPU-hours and 31 s of an H100.", "Its runs, timed or not, include those on the perfect crystal."]}}